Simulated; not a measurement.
{"formula": "HfZnPN", "space_group": "R-3m", "property": "Seebeck coefficient against doping and temperature", "of": {"carriers": "holes"}, "method": {"name": "Boltzmann equation at a constant relaxation time, on HSE06's bands with spin–orbit coupling, as our own script fitted them to its levels and r²SCAN's", "program": "The DFT code and BoltzTraP2 26.3.1", "known_error": "In our tests on 16 doped crystals with gaps under 1 eV in r²SCAN, it missed 66 measured coefficients by 20 μV/K in the median, and nine in ten by under 70. Our checks add no k-points between the lines that a note describes, so a value can occasionally be off by several times what they show, above all where many bands cross near an edge, as in a supercell."}, "notes": ["Each mass is that of one parabolic band with as many holes and the same conductivity or Seebeck coefficient. Those are of the holes alone, and count the undoped crystal's own among them.", "The values without an axis are for grains of all orientations side by side.", "While one sign of carrier conducts, the coefficient depends on how the relaxation time changes with energy, and not on its length. The second set of values has scattering in proportion to the density of states, which in doped crystals missed measurements by more, nearly always falling short, and sometimes had the wrong sign.", "Doping only moves the Fermi level in the static crystal's bands, which is crude at 10²¹ per cm³. Phonon drag and polarons are left out, and whether the crystal can be so doped or so heated isn't calculated."], "caution": "Some of these results are doubtful; see the notes after them.", "values": {"net_doping_per_cm3": [1e+18, 1e+19, 1e+20, 1e+21], "seebeck_coefficient_microvolt_per_K": {"300 K": [409, 228, 104, 18], "600 K": [537, 344, 171, 37], "900 K": [330, 395, 215, 56]}, "seebeck_coefficient_with_scattering_by_density_of_states_microvolt_per_K": {"300 K": [324, 144, 52, 13], "600 K": [444, 254, 110, 24], "900 K": [413, 324, 158, 34]}, "seebeck_coefficient_by_axis_microvolt_per_K": {"a": {"300 K": [410, 229, 106, 18], "600 K": [540, 347, 174, 37], "900 K": [354, 399, 217, 56]}, "c": {"300 K": [404, 221, 87, 16], "600 K": [509, 318, 140, 34], "900 K": [111, 353, 180, 59]}}, "conductivity_over_relaxation_time_1e18_per_ohm_m_s": {"300 K": [0.072, 0.7, 6.5, 52], "600 K": [0.066, 0.65, 6.3, 51], "900 K": [0.12, 0.63, 6.1, 50]}, "conductivity_over_relaxation_time_by_axis_1e18_per_ohm_m_s": {"a": {"300 K": [0.097, 0.94, 8.8, 75], "600 K": [0.09, 0.89, 8.7, 74], "900 K": [0.16, 0.87, 8.5, 72]}, "c": {"300 K": [0.022, 0.21, 1.8, 6.9], "600 K": [0.018, 0.17, 1.5, 7.0], "900 K": [0.035, 0.15, 1.3, 7.1]}}, "undoped_seebeck_coefficient_microvolt_per_K": {"600 K": 166, "900 K": 122}, "undoped_seebeck_coefficient_with_scattering_by_density_of_states_microvolt_per_K": {"600 K": 548, "900 K": 354}, "undoped_seebeck_coefficient_by_axis_microvolt_per_K": {"a": {"600 K": 221, "900 K": 158}, "c": {"600 K": -187, "900 K": -148}}, "undoped_conductivity_over_relaxation_time_1e18_per_ohm_m_s": {"600 K": 0.0042, "900 K": 0.095}, "undoped_conductivity_over_relaxation_time_by_axis_1e18_per_ohm_m_s": {"a": {"600 K": 0.0054, "900 K": 0.13}, "c": {"600 K": 0.0017, "900 K": 0.033}}, "undoped_carriers_of_each_sign_per_cm3": {"600 K": 4e+16, "900 K": 9.5e+17}, "fermi_level_below_the_valence_band_top_eV": {"300 K": [-0.05, 0.02, 0.13, 0.46], "600 K": [-0.17, -0.05, 0.1, 0.45], "900 K": [-0.29, -0.14, 0.06, 0.45]}, "conductivity_mass_in_electron_masses": {"300 K": [0.39, 0.4, 0.44, 0.54], "600 K": [0.43, 0.43, 0.45, 0.55], "900 K": [0.45, 0.45, 0.46, 0.56]}, "seebeck_mass_in_electron_masses": {"300 K": [0.52, 0.56, 0.81, 0.61], "600 K": [0.71, 0.72, 0.8, 0.62], "900 K": [0.76, 0.76, 0.78, 0.64]}, "highest_power_factor_over_relaxation_time_1e10_W_per_m_K2_s": {"300 K": 7.1, "600 K": 20, "900 K": 32}, "doping_at_that_power_factor_per_cm3": {"300 K": 1e+20, "600 K": 2e+20, "900 K": 2e+20}, "seebeck_coefficient_at_that_power_factor_microvolt_per_K": {"300 K": 90, "600 K": 133, "900 K": 154}, "with_a_coefficient_of_at_least_100_microvolt_per_K": {"highest_power_factor_over_relaxation_time_1e10_W_per_m_K2_s": {"300 K": 7.0}, "doping_at_that_power_factor_per_cm3": {"300 K": 1e+20}, "seebeck_coefficient_at_that_power_factor_microvolt_per_K": {"300 K": 101}}, "gap_of_these_bands_eV": 0.78}, "structure": {"cell": {"a": 3.719, "c": 29.768}, "sites": [["Hf", "6c", 0, 0, 0.1245], ["Zn", "6c", 0, 0, 0.3048], ["P", "6c", 0, 0, 0.3911], ["N", "6c", 0, 0, 0.1953]], "relaxed_in": "r²SCAN", "starting_structure": "a calculated one from the Alexandria database"}, "ground_state": {"method": "r²SCAN", "program": "dft", "energy_above_hull_meV_per_atom": 40, "magnetic_order": "none"}, "notes_on_the_results": {"notes": ["The bands are r²SCAN's, corrected by a fit to HSE06's own levels at 38 k-points. Near the edges the fit misses a point that is left out of it by about 2 meV, on average.", "The bands have a gap of 0.78 eV, against a gap of 0.35 eV in r²SCAN with spin–orbit coupling.", "Within 0.3 eV of their top, the valence bands have maxima at the zone-boundary point k = (0, 0, 1.5) (one valley) and at the zone-boundary point k = (0, 0, 1.5) (one valley, 0.09 eV lower). Here k is in the reciprocal axes of the conventional cell. Valleys with a barrier of under 15 meV between them count as one. Where two bands cross, the interpolation can make the crossing look like a valley.", "The sums count the calculated bands' states within 1.2 eV of the band edges, with BoltzTraP2's limit on the Fermi function's argument (fd._FD_XMAX) set to 60. For the second set, our script finds the mean squared velocity at each energy in bins of 0.005 meV, on up to eight randomly shifted k-meshes.", "BoltzTraP2 interpolated the bands from 532 k-points that symmetry leaves distinct, and misses further points near the edges by about 1 meV. The crystal's lattice planes lie up to 9.9 Å apart, so each k-point near a band edge was put on a line of 12 across the zone, at right angles to those planes. As a check, the sums were repeated with lines of half as many, and with a Fourier series that is smoother from one line to the next, each time with other random shifts. That changes the given tables of Seebeck coefficients and conductivities by 1% or less, with a coefficient's size taken as at least 86 μV/K and at most 500.", "The undoped crystal's own electrons and holes change the coefficient by 10 μV/K or more up to 10¹⁸ per cm³ at 900 K, and the second set's often at heavier doping and lower temperature too. Those values hang on the gap, and on giving electrons and holes the same relaxation time.", "The undoped values hang on the gap, and the coefficient above all on the assumption that electrons and holes have the same relaxation time. At 600 K they hold only for a perfect crystal, since a real one's defects can outnumber so few carriers. At 300 K so few carriers cross the gap that they aren't given.", "The highest power factor is sought among the dopings of 10¹⁷ to 10²¹ per cm³ that give the coefficient the carriers' own sign, and leave the Fermi level within 0.5 eV of the gap. At 300 K its coefficient is under 100 μV/K in size, so the carriers' own conduction of heat would leave a poor thermoelectric.", "The remaining notes are on the crystal's structure and ground state.", "In r²SCAN, a gap as narrow as this crystal's is often half the real one, or less."]}, "run_times": {"this_property": ["r²SCAN+SOC single point with band energies, 3 runs (8 atoms, 169 k-points): from 10 s (bands at 49 k-points) to 25 s (bands at 126 k-points) on 16 vCPUs (Intel Xeon), summing to 51 s.", "r²SCAN+SOC single point with band energies, 2 runs (8 atoms, 169 k-points): 18 s (bands at 8 k-points) and 22 s (bands at 9 k-points) on 4 vCPUs (Intel Xeon).", "Gaussian-process model of a hybrid's correction to the bands, 3 runs: 1 s each on 4 vCPUs (AMD EPYC), summing to 3 s.", "HSE06+SOC single point with band energies, 2 runs (8 atoms, 49 k-points, light settings): 84 s (bands at 12 k-points) and 91 s (bands at 18 k-points) on 16 vCPUs (Intel Xeon).", "r²SCAN+SOC single point with band energies, 2 runs (8 atoms, 169 k-points): 28 s (bands at 139 k-points) and 29 s (bands at 138 k-points) on 16 vCPUs (Intel Xeon).", "BoltzTraP2, band interpolation and Boltzmann transport, 3 runs (8 atoms, 7 bands): from 11 s to 13 s (both of those: 532 irreducible k-points) on 4 vCPUs (AMD EPYC), summing to 36 s.", "BoltzTraP2, band interpolation and search for valleys (8 atoms, 7 bands, 261 irreducible k-points): 6 s on 4 vCPUs (AMD EPYC).", "Together these used 81 vCPU-minutes."]}}